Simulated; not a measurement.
{"formula": "CsBi2CuS4", "space_group": "Cmc2_1", "property": "electric field gradients and quadrupole couplings", "method": {"name": "r²SCAN+rVV10", "program": "dft", "known_error": "In our tests on 74 crystals, 83 quadrupole couplings of various elements lay typically 10% from the measured ones, and within 25% four times in five, though small ones can be far off."}, "notes": ["The gradients are for atoms at rest. Vzz is the tensor's principal value of largest size. A coupling is the size of eQVzz/h, for the isotope's tabulated quadrupole moment Q (Stone, IAEA, INDC(NDS)-0833, 2021, and for Bi arXiv:2503.19488). A site's number counts its element's sites in the structure's order. The gradients are calculated with harder PAW data than usual, which can change the gradients at elements other than Bi by about a tenth.", "Spin–orbit coupling is left out, which can move the gradients at and beside Bi. In our tests it moved some heavy elements' by next to nothing, and Bi's in Bi₂Se₃ by over half.", "The remaining notes are on the crystal's structure and ground state.", "The ground state's two gaps alone don't show whether spin–orbit coupling has inverted the bands.", "r²SCAN+rVV10 puts Cu's and Ag's filled d levels too high, so such a compound's gap is typically 0.6 to 1.1 eV too narrow, and can close.", "With spin–orbit coupling a gap in r²SCAN+rVV10 is usually too narrow, unless the bands are inverted, so it needn't be nearer the real one than the gap without."], "caution": "Some of these results are doubtful; see the notes after them.", "values": {"sites": {"Cs": {"Vzz_1e21_V_per_m2": -5.48, "asymmetry": 0.79, "isotope": "133Cs", "quadrupole_coupling_size_MHz": 0.455, "highest_NQR_line_MHz": 0.091}, "Bi1": {"Vzz_1e21_V_per_m2": -17.7, "asymmetry": 0.26, "Vzz_axis": "at 22° to its shortest bond (to S)", "isotope": "209Bi", "quadrupole_coupling_size_MHz": 181, "highest_NQR_line_MHz": 29.9}, "Bi2": {"Vzz_1e21_V_per_m2": -16.3, "asymmetry": 0.09, "Vzz_axis": "towards a neighbouring S", "isotope": "209Bi", "quadrupole_coupling_size_MHz": 167, "highest_NQR_line_MHz": 27.8}, "Cu": {"Vzz_1e21_V_per_m2": 6.6, "asymmetry": 0.73, "isotope": "63Cu", "quadrupole_coupling_size_MHz": 35.1, "highest_NQR_line_MHz": 19.0}, "S1": {"Vzz_1e21_V_per_m2": -9.81, "asymmetry": 0.12, "isotope": "33S", "quadrupole_coupling_size_MHz": 16.5, "highest_NQR_line_MHz": 8.26}, "S2": {"Vzz_1e21_V_per_m2": -2.01, "asymmetry": 0.66, "isotope": "33S", "quadrupole_coupling_size_MHz": 3.37, "highest_NQR_line_MHz": 1.8}, "S3": {"Vzz_1e21_V_per_m2": 5.92, "asymmetry": 0.17, "isotope": "33S", "quadrupole_coupling_size_MHz": 9.93, "highest_NQR_line_MHz": 4.99}, "S4": {"Vzz_1e21_V_per_m2": 7.63, "asymmetry": 0.98, "isotope": "33S", "quadrupole_coupling_size_MHz": 12.8, "highest_NQR_line_MHz": 7.36}}}, "structure": {"cell": {"a": 4.054, "b": 14.155, "c": 14.423}, "sites": [["Cs", "4a", 0, 0.1038, 0], ["Bi", "4a", 0, 0.3591, 0.1984], ["Bi", "4a", 0, 0.3718, 0.8102], ["Cu", "4a", 0, 0.1603, 0.5063], ["S", "4a", 0, 0.0033, 0.7575], ["S", "4a", 0, 0.2568, 0.6395], ["S", "4a", 0, 0.258, 0.3571], ["S", "4a", 0, 0.4099, 0.9932]], "relaxed_in": "r²SCAN+rVV10", "starting_structure": "a measured one from the Crystallography Open Database"}, "ground_state": {"method": "r²SCAN+rVV10", "program": "dft", "energy_above_hull_meV_per_atom": 3, "magnetic_order": "none"}, "notes_on_the_results": {"notes": ["By Löwdin's projections, Bi1's p orbital along the axis of Vzz holds 0.76 electrons, and the two across it 0.71 each on average; Bi2's p orbital along the axis of Vzz holds 0.74 electrons, and the two across it 0.71 each on average. These counts move charge from anions to cations, so they compare only between sites with like neighbours, and to about 0.03 electron. In our tests an imbalance of under 0.2 electron followed the gradient poorly.", "Where the asymmetry is near 1, Vzz's sign and axis say little."]}, "run_times": {"this_property": ["r²SCAN+rVV10 single point with electric field gradients (16 atoms, 96 k-points, 800 eV cutoff): 53 s on 16 vCPUs (AMD EPYC).", "r²SCAN+rVV10 single point (16 atoms, 96 k-points): 24 s on 16 vCPUs (AMD EPYC).", "Together these used 21 vCPU-minutes."]}}